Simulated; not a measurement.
{"formula": "Mg3Ag6Ga", "space_group": "P2_1/m", "property": "Bader charges", "method": {"name": "r²SCAN, with Bader's analysis of the density", "program": "our DFT code", "known_error": "In our tests on over 100 crystals, our DFT code's and VASP's mean charges of an element differed by 0.01 e in the median, and by about 0.3 e at most, in perchlorates, where our DFT code's match a calculation with all the electrons."}, "notes": ["Sites are numbered by element in the order of the structure's list, and are given only where an element's atoms differ by 0.05 e or more.", "A Bader charge is not an oxidation state: in a salt it's usually smaller, and in an alloy it also counts how the atoms share the space.", "Our own script averages the atoms' charges, and gives any maximum of the density on a bond between two like atoms of a non-metal or metalloid to those atoms.", "Electrons between the atoms, as in an electride, count as an atom's unless the density has a maximum there."], "structure": {"cell": {"a": 7.833, "b": 4.731, "c": 10.078, "beta": 110.04}, "sites": [["Mg", "2e", 0.0511, 0.25, 0.3872], ["Mg", "2e", 0.2678, 0.25, 0.9895], ["Mg", "2e", 0.8545, 0.25, 0.7841], ["Ag", "2e", 0.1578, 0.25, 0.6833], ["Ag", "2e", 0.3653, 0.25, 0.2915], ["Ag", "2e", 0.5526, 0.25, 0.8698], ["Ag", "2e", 0.6635, 0.25, 0.1718], ["Ag", "2e", 0.7487, 0.25, 0.4808], ["Ag", "2e", 0.9686, 0.25, 0.0839], ["Ga", "2e", 0.4513, 0.25, 0.5854]], "relaxed_in": "r²SCAN", "starting_structure": "a calculated one from the Alexandria database"}, "values": {"mean_charges_e": {"Mg": 1.56, "Ag": -0.79, "Ga": 0.06}, "charges_of_unlike_sites_e": {"Ag1": -0.94, "Ag2": -0.74, "Ag3": -0.65, "Ag4": -0.4, "Ag5": -0.76, "Ag6": -1.26}, "mean_basin_volumes_Å3": {"Mg": 6.2, "Ag": 23.3, "Ga": 16.9}}, "ground_state": {"method": "r²SCAN", "program": "our DFT code", "energy_above_hull_meV_per_atom": 17, "magnetic_order": "none"}, "run_times": {"this_property": ["Our DFT code, r²SCAN single point with Bader charges (20 atoms, 270 k-points): 20 s on 16 vCPUs (AMD EPYC)."]}}